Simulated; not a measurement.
{"formula": "CdP4", "space_group": "P2_1/c", "property": "the gap and the moments in HISS, a hybrid with two range separations", "method": {"name": "a middle-range hybrid, starting from the crystal as relaxed in r²SCAN", "program": "dft", "run_in": "HISS", "in_general": "HISS has exact exchange only at middle range (Lucero et al., 2012). Spin–orbit coupling and zero-point motion are left out. Allowing for those, in our tests it usually beat HSE06 in main-group semiconductors above 1.5 eV (tetrahedral ones mostly within 0.3), copper and silver halides, and wide-gap ionic crystals, though there it stays too narrow. Narrower gaps were too wide, and transition-metal oxides' by up to 3 eV. The DFT code gives the levels and the moments, and our own scripts find the band edges among them.", "caveats": ["The authors of HISS fitted its three parameters partly to the band gaps of a small set of solids, and this crystal may have been among them."]}, "notes": ["The DFT code calculated the crystal as relaxed in r²SCAN, with no atom moved, in HISS, which has exact exchange only at middle range, on PBE: at most 36%, where two electrons are 0.8 Å apart, and none where they meet or are far apart."], "structure": {"cell": {"a": 5.29, "b": 5.176, "c": 7.662, "beta": 99.48}, "sites": [["Cd", "2a", 0, 0, 0], ["P", "4e", 0.2622, 0.2104, 0.7517], ["P", "4e", 0.3995, 0.602, 0.1002]], "relaxed_in": "r²SCAN", "starting_structure": "a measured one from the Crystallography Open Database"}, "values": {"band_gap_by_HISS_in_eV": 1.27, "excess_of_the_least_direct_gap_over_the_band_gap_by_HISS_in_eV": 0.18}, "notes_on_the_results": {"notes": ["Band gap (HISS): 1.27 eV, indirect, from Γ to a point near k = (0.11, 0, −0.21). At their nearest, the two edges' k-points lie 0.20 Å⁻¹ apart. The least direct gap is 1.45 eV, at a point near k = (0.05, 0, −0.02). r²SCAN's own gap is 0.62 eV, and its least direct gap is 0.81 eV. Here k is in the reciprocal axes of the conventional cell."]}, "run_times": {"this_calculation": ["HISS single point with band energies (10 atoms, 72 k-points, bands at 6 k-points): 1.8 min on 16 vCPUs (Intel Xeon)."]}}